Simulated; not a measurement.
{"formula": "In2NpSbO8", "space_group": "Cmmm", "property": "refractive index and optical absorption", "method": {"name": "r²SCAN by independent particles, moved to HSE06's gap, without excitons, local fields, phonons or spin–orbit coupling", "program": "dft", "known_error": "We have no test on magnets, and in our tests on 54 other crystals with direct gaps over 1.2 eV, it missed the refractive index measured below the gap by 3% on average."}, "notes": ["Spin–orbit coupling, which is left out, splits a partly filled f shell, and may change the gap and this spectrum markedly.", "The onsets share the error of HSE06's gap. We have no test on such magnets, and in our tests on four magnetic dioxides of actinides HSE06 missed the measured gap by 0.3 eV on average.", "The remaining notes are on the crystal's structure and ground state.", "A partly filled 5f shell has several states in r²SCAN, and a calculation can end in one that is up to 0.1 eV per atom above the lowest, with another gap and another ranking of the magnetic orders.", "The ground state's moments on neptunium are the spins alone, without the orbital moments that spin–orbit coupling brings. The real moments on neptunium, and their order, may be quite different, or they may vanish.", "r²SCAN puts the filled 5f levels of neptunium too high and the empty ones too low, so the real gap may be much wider than r²SCAN's, as it was by 1.5 to 2 eV in our tests of three dioxides.", "With spin–orbit coupling a gap in r²SCAN is usually too narrow, so it needn't be nearer the real one than the gap without.", "r²SCAN can choose the wrong magnetic order, or give one to a crystal that really has none."], "caution": "Some of these results are doubtful; see the notes after them.", "values": {"refractive_index_at_long_wavelengths": 2.0, "electronic_permittivity": 4.01, "refractive_index_at_589_nm": 2.05, "refractive_index_at_589_nm_by_polarisation": {"along a": 2.09, "along b": 1.91, "along c": 2.13}, "birefringence_at_long_wavelengths": 0.196, "birefringence_at_589_nm": 0.221, "abbe_number": 29, "onset_of_direct_absorption_at_1_per_μm_eV": 3.28, "onset_above_band_gap_eV": 0.13, "onset_of_direct_absorption_at_10_per_μm_eV": 4.83, "direct_absorption_at_589_nm_per_μm": 0, "efficiency_of_an_ideal_solar_cell_0.5_μm_thick_by_direct_absorption_percent": 1.6}, "structure": {"cell": {"a": 6.723, "b": 6.865, "c": 6.757}, "sites": [["In", "4k", 0, 0, 0.2624], ["Np", "2b", 0.5, 0, 0], ["Sb", "2c", 0.5, 0, 0.5], ["O", "4g", 0.1973, 0, 0], ["O", "4h", 0.2088, 0, 0.5], ["O", "8n", 0, 0.3136, 0.2695]], "relaxed_in": "r²SCAN", "starting_structure": "a calculated one from the Alexandria database"}, "ground_state": {"method": "r²SCAN", "program": "dft", "energy_above_hull_meV_per_atom": 37, "magnetic_order": "antiferromagnetic"}, "notes_on_the_results": {"notes": ["Every transition is moved up by 2.01 eV, which makes the least direct gap 3.25 eV, as in HSE06. The band gap in HSE06 is 3.15 eV, and without phonons nothing is absorbed between the two.", "The transition across r²SCAN's least direct gap is forbidden or nearly so: its Kane energy 2|p|²/m is under 0.01 eV. No transition at that point up to 3.0 eV higher has a mean Kane energy of 1 eV.", "Some polarisation reaches 1 per μm at 3.26 eV, and at 4.71 eV all of them do, a spread of 1.45 eV. By axis, it is first reached at 3.99 eV along a, 4.05 eV along b and 3.26 eV along c. In between, the strongest absorption falls back to 0.13 per μm, at 3.65 eV.", "Up to 10 eV, the mean ε₂, smoothed by 0.1 eV, has peaks of 0.21 at 3.4 eV, 0.29 at 4.1 eV, 3.2 at 6.7 eV and 3.7 at 7.7 eV.", "Sunlight (AM1.5G) offers 1.2 mA/cm² above the band gap of 3.15 eV, of which a film 500 nm thick on a mirror, with no reflection at its front, absorbs 0.6 by direct transitions. With only the radiative loss of a perfect absorber with that gap, a film's efficiency would be 1.6%. That is as uncertain as the absorption near the edge.", "The shift exceeds the gap that it corrects, so the strength of the absorption near the edge is uncertain. Where that absorption is strong, the index is uncertain too, even at long wavelengths. In a magnet one shift for all transitions is crude, and those within an ion's own shell, which colour many such crystals, are missing. With Np, spin–orbit coupling could lower the edge by anything from almost nothing to about 1.2 eV, and no value from this spectrum is corrected for that. If p, d or f levels of Np and Sb form a band edge, spin–orbit coupling mixes them, which can brighten a weak or forbidden transition, though not one that parity forbids, and can shrink the spread between polarisations. r²SCAN misplaces the f levels of Np, so the transitions from or to them are unreliable.", "The order of its spins splits polarisations that the given structure makes alike, so the spread of the onsets is unsure, and the birefringence may owe something to that order."]}, "run_times": {"this_property": ["HSE06 single point with band energies, 2 runs (24 atoms, 30 k-points, bands at 6 k-points, spin-polarised): 8.8 to 12 min each on 16 vCPUs (Intel Xeon).", "PBEsol+U single point, 2 runs (24 atoms, 12 k-points, spin-polarised): 22 to 26 s each on 4 vCPUs (Intel Xeon).", "PBEsol+U search for the lowest filling of the orbitals (24 atoms, 12 k-points, spin-polarised, light settings): 3.0 min on 4 vCPUs (Intel Xeon).", "r²SCAN single point with independent-particle optics, 2 runs (24 atoms, 128 k-points, spin-polarised): 50 s (1 k-point for the optics, 55 empty bands) and 16 min (93 empty bands, k·p interpolation between the k-points) on 16 vCPUs (Intel Xeon).", "Together these used 10 vCPU-hours."]}}